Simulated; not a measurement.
{"formula": "NaInPb", "space_group": "P4/nmm", "property": "relaxed structure and formation energy", "method": {"name": "r²SCAN", "program": "our DFT code", "known_error": "On alloys and other crystals with few anions or none in our tests, it missed measured formation enthalpies by 0.05 eV per atom and volumes by 1.5% on average. Its competing phases and elements may have used any of our builds. Put on one zero, their energies agreed within 0.13 meV per atom in nine of ten, but about one magnetic run in fifty ended in another state."}, "notes": ["A learned potential took the relaxation's first steps, and DFT finished it. No distortion of lower symmetry was looked for, except any that an order of spins or orbitals brings, so the crystal may be unstable against one.", "The hull is built from a list of measured and predicted phases of these elements, in the same method. Most of those were relaxed by a learned potential and then loosely by DFT, which in a few left the potential's cell as it was.", "Without spin–orbit coupling, which lowers free atoms of Tl, Pb, Bi and Po, the cohesive energy is too high.", "The states at the Fermi level are averaged over about 0.1 eV.", "The formation energy is relative to bcc Na, tetragonal In and fcc Pb."], "values": {"formation_energy_eV_per_atom": -0.215, "energy_above_hull_meV_per_atom": 19, "cohesive_energy_eV_per_atom": 2.31, "band_gap_eV": 0.0, "states_at_fermi_level_per_eV_per_atom": 0.21, "unenhanced_sommerfeld_coefficient_mJ_per_K2_per_mol_of_atoms": 0.49, "density_g_per_cm3": 6.34, "volume_Å3_per_atom": 30.12, "magnetic_order": "none", "formation_energy_with_spin_orbit_eV_per_atom": -0.236, "band_gap_with_spin_orbit_eV": 0.0, "states_at_fermi_level_with_spin_orbit_per_eV_per_atom": 0.1, "dimensions_of_bonding": 3, "is_polar": false, "nearest_neighbours_Å": {"In–Pb": 3.11, "Na–Pb": 3.29}, "neighbours": {"Na": "5 Pb (1 at 3.29 and 4 at 3.45 Å) and 4 In at 3.52 Å", "In": "4 Pb at 3.11 Å, 4 In at 3.40 Å and 4 Na at 3.52 Å", "Pb": "4 In at 3.11 Å and 5 Na (1 at 3.29 and 4 at 3.45 Å)"}, "lowest_mixture_of_other_formulas": [{"formula": "NaIn2", "space_group": "Imma", "share_of_atoms": 0.5, "formation_energy_eV_per_atom": -0.238, "structure_is_from": "Alexandria"}, {"formula": "NaPb3", "space_group": "Pm-3m", "share_of_atoms": 0.333, "formation_energy_eV_per_atom": -0.161, "structure_is_from": "the Materials Project"}, {"formula": "NaPb", "space_group": "I4_1/acd", "share_of_atoms": 0.167, "formation_energy_eV_per_atom": -0.273, "structure_is_from": "the Materials Project"}], "energy_above_that_mixture_meV_per_atom": 3}, "structure": {"origin_choice": 2, "cell": {"a": 4.802, "c": 7.838}, "sites": [["Na", "2c", 0.25, 0.25, 0.3287], ["In", "2a", 0.75, 0.25, 0], ["Pb", "2c", 0.25, 0.25, 0.7485]], "relaxed_in": "r²SCAN", "before_relaxation": {"source": "a calculated one from the Alexandria database", "space_group": "P4/nmm", "origin_choice": 2, "cell": {"a": 4.822, "c": 7.922}, "sites": [["Na", "2c", 0.25, 0.25, 0.3275], ["In", "2a", 0.75, 0.25, 0], ["Pb", "2c", 0.25, 0.25, 0.7438]]}}, "notes_on_the_results": {"notes": ["The values with spin–orbit coupling rest on a further run, with no atom moved. All the others leave it out. In our tests on six compounds, our DFT code and VASP differed by 0.01 eV per atom on average in the coupling's effect on the formation energy. The coupling's change in the states at the Fermi level is only rough, above all near a band's edge, since its tetrahedra aren't corrected for the bands' curvature. The states vary steeply with energy near the Fermi level, so their average can be far from the density at that level itself.", "The crystal lies 19 meV per atom above another structure of this formula, one from our own calculations in space group P6_3mc. That structure has a formation energy of −0.234 eV per atom and 28.6 Å³ per atom, and is listed with 6 atoms in its primitive cell. On its own mesh of k-points, that structure's gap is zero in r²SCAN.", "The relaxed crystal is itself among the listed phases, one from Alexandria.", "No moments survive from a start with parallel spins.", "It has no gap, as the valence and conduction bands overlap, by at least 0.69 eV.", "With spin–orbit coupling it has no gap, as the valence and conduction bands overlap by at least 0.26 eV. Without it there is none, as they overlap by at least 0.69 eV. The two overlaps come from different k-points, so a change in them needn't all be the coupling's."]}, "run_times": {"relaxation_and_ground_state": ["The learned potential PET-MAD, first guess at the structure, which DFT may not use (6 atoms): 13 s on 4 vCPUs (AMD EPYC).", "Our DFT code, r²SCAN single point, 4 runs (6 atoms): from 10 s (75 k-points, spin-polarised) to 13 s (192 k-points, spin-polarised, light settings) on 4 vCPUs (Intel Xeon), summing to 46 s.", "Our DFT code, r²SCAN relaxation (6 atoms, 216 k-points, 5 steps): 16 s on 4 vCPUs (Intel Xeon).", "Our DFT code, r²SCAN relaxation (6 atoms, 512 k-points, 5 steps): 10 s on 16 vCPUs (Intel Xeon).", "Our DFT code, r²SCAN single point with band energies, 3 runs (6 atoms, 256 k-points): from 12 s (bands at 27 k-points) to 18 s (bands at 144 k-points) on 4 vCPUs (Intel Xeon), summing to 43 s.", "Our DFT code, r²SCAN single point with band energies (6 atoms, 256 k-points, bands at 380 k-points): 14 s on 16 vCPUs (Intel Xeon).", "Our DFT code, r²SCAN single point with density of states (6 atoms, 108 k-points, 864-point k-mesh for the density of states): 12 s on 4 vCPUs (Intel Xeon).", "Our DFT code, r²SCAN+SOC single point with density of states (6 atoms, 108 k-points, 864-point k-mesh for the density of states): 15 s on 16 vCPUs (Intel Xeon).", "Our DFT code, r²SCAN+SOC single point with band energies (6 atoms, 108 k-points, bands at 13 k-points): 12 s on 4 vCPUs (Intel Xeon).", "Together these used 20 vCPU-minutes."]}}